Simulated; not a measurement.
{"formula": "Al2W3O12", "space_group": "Pbcn", "property": "the elastic constants, and the bulk, shear and Young's moduli, in a hybrid", "method": {"name": "small strains in a hybrid, starting from the crystal as relaxed in r²SCAN0", "program": "dft", "run_in": "r²SCAN0", "in_general": "The crystal is strained slightly along each independent direction, in the hybrid that relaxed it and its own magnetic order. Each cell's atoms are relaxed on a coarse k-mesh, and r²SCAN's change of stress on a fine one corrects for that, except in a magnetic or correlated insulator, or where a strain nearly closes r²SCAN's gap. The moduli are Hill's means at 0 K. The DFT code relaxes the crystal and each strained cell's atoms, and gives the stresses. Our own scripts combine them and fit the constants."}, "values": {"bulk_modulus_in_GPa": null, "shear_modulus_in_GPa": null, "Young's_modulus_in_GPa": null}, "structure": {"cell": {"a": 12.557, "b": 9.026, "c": 9.111}, "sites": [["Al", "8d", 0.1192, 0.2502, 0.0343], ["W", "4c", 0, 0.5243, 0.25], ["W", "8d", 0.1448, 0.1037, 0.3812], ["O", "8d", 0.0215, 0.1822, 0.4273], ["O", "8d", 0.0646, 0.3649, 0.8807], ["O", "8d", 0.0951, 0.4106, 0.1641], ["O", "8d", 0.1391, 0.0888, 0.9088], ["O", "8d", 0.1691, 0.1377, 0.194], ["O", "8d", 0.2446, 0.1824, 0.4917]], "relaxed_in": "r²SCAN0", "starting_structure": "a calculated one from the Materials Project"}, "notes_on_the_results": {"notes": ["There are no elastic constants in r²SCAN0. The strained cells are first relaxed in r²SCAN, from r²SCAN0's structure. There a strain of about 1% moves atoms by up to 0.31 Å, too far for the stresses to be taken as linear in it. So in that functional, and at that lattice, the crystal is very soft along that motion, or unstable. Atoms of the site O3 move furthest, one of them roughly along [10−1], under the strain ε₃ = −1%, ε₆ = +1.5% (x along a and y in the plane of a and b)."]}, "run_times": {"this_calculation": ["r²SCAN relaxation in a fixed cell for the elastic constants, 7 runs (68 atoms, 24 k-points): from 59 s (5 steps) to 4.8 min (9 steps) on 16 vCPUs (AMD EPYC), summing to 13 min."]}}